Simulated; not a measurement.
{"formula": "Li4PaSe4", "space_group": "C2/m", "property": "electric field gradients and quadrupole couplings", "method": {"name": "r²SCAN", "program": "dft", "known_error": "In our tests on 74 crystals, none a known magnet or with a U, 83 quadrupole couplings lay typically 10% from the measured ones, but small ones can be far off, and in four salts with nearly degenerate d orbitals Fe's Mössbauer splittings were mostly 1.6 to 3 times too large."}, "notes": ["The gradients are for atoms at rest. Vzz is the tensor's principal value of largest size. A coupling is the size of eQVzz/h, for the isotope's tabulated quadrupole moment Q (Stone, IAEA, INDC(NDS)-0833, 2021). A site's number counts its element's sites in the structure's order.", "Spin–orbit coupling is left out, which can move the gradients at and beside Pa. In our tests it moved some heavy elements' by next to nothing, and Bi's in Bi₂Se₃ by over half.", "The gradients are those of the magnetic state, whose order, uneven filling of the orbitals or slight distortion can give a site a gradient or an asymmetry that the structure's symmetry forbids. Where it makes a site's atoms differ, the largest is given. An NQR line leaves out the hyperfine field of that order, which would split it.", "The remaining notes are on the crystal's structure and ground state.", "Few compounds of Pa have been made, so a missing competing phase is likelier than usual.", "A partly filled 5f shell has several states in r²SCAN, and a calculation can end in one that is up to 0.1 eV per atom above the lowest, with another gap and another ranking of the magnetic orders. An order of the 5f electrons can distort a crystal far more here than it really does: in our tests it strained a cubic one by 3.5%.", "r²SCAN puts the filled 5f levels of protactinium too high and the empty ones too low, so the real gap may be much wider than r²SCAN's.", "With spin–orbit coupling a gap in r²SCAN is usually too narrow, so it needn't be nearer the real one than the gap without.", "r²SCAN can choose the wrong magnetic order, or give one to a crystal that really has none."], "caution": "Some of these results are doubtful; see the notes after them.", "values": {"sites": {"Li1": {"Vzz_1e21_V_per_m2": 0.062, "asymmetry": 0.09, "Vzz_axis": "towards a neighbouring Se", "isotope": "7Li", "quadrupole_coupling_size_MHz": 0.06, "highest_NQR_line_MHz": 0.03}, "Li2": {"Vzz_1e21_V_per_m2": -0.066, "asymmetry": 0.73, "Vzz_axis": "at 16° to its shortest bond (to Se)", "isotope": "7Li", "quadrupole_coupling_size_MHz": 0.064, "highest_NQR_line_MHz": 0.035}, "Pa": {"Vzz_1e21_V_per_m2": null}, "Se1": {"Vzz_1e21_V_per_m2": -3.62, "asymmetry": 0.86}, "Se2": {"Vzz_1e21_V_per_m2": -2.57, "asymmetry": 0.91}}}, "structure": {"cell": {"a": 19.572, "b": 4.225, "c": 6.893, "beta": 125.46}, "sites": [["Li", "4i", 0.0925, -0.5, 0.5427], ["Li", "4i", 0.3112, 0, 0.6908], ["Pa", "2a", 0, 0, 0], ["Se", "4i", 0.1523, 0, 0.4665], ["Se", "4i", 0.4364, 0, 0.1382]], "relaxed_in": "r²SCAN", "starting_structure": "a calculated one from the Alexandria database"}, "ground_state": {"method": "r²SCAN", "program": "dft", "energy_above_hull_meV_per_atom": 8, "magnetic_order": "antiferromagnetic"}, "notes_on_the_results": {"notes": ["In 10²¹ V/m², Vzz comes out as +9.39 (asymmetry 0.47) at Pa. That isn't given as a value, since the f shell may be partly filled, and this calculation can't be relied on for which of its orbitals are filled.", "Where the asymmetry is near 1, Vzz's sign and axis say little.", "The remaining notes are on the crystal's structure and ground state.", "The crystal's relaxation moved far from the starting structure.", "The ground state's moments on protactinium are the spins alone, without the orbital moments that spin–orbit coupling brings. The real moments on protactinium, and their order, may be quite different, or they may vanish."]}, "run_times": {"this_property": ["r²SCAN single point with electric field gradients (18 atoms, 100 k-points, spin-polarised): 66 s on 16 vCPUs (Intel Xeon)."]}}